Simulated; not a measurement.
{"formula": "SrRhPdSb2", "space_group": "P4/nmm", "property": "magnetic moments under pressure", "method": {"name": "r²SCAN, from cells of slightly less and more volume with the shape and atoms relaxed, at 0 K", "program": "dft", "known_error": "In our tests of r²SCAN on three strongly magnetic metals, the net moment's fall with pressure was within 12% of the measured one in two of them, but three times too small in YFe₂, and in 29 crystals whose d ln m/d ln V was 1 or more, another meta-GGA found no magnetic order in half, and typically differed by a factor of two in the rest."}, "notes": ["The values leave out spin–orbit coupling.", "The remaining notes are on the crystal's structure and ground state.", "The magnetic orders were compared without spin–orbit coupling, which is strong on Rh, and can change which is lowest."], "caution": "Some of these results are doubtful; see the notes after them.", "structure": {"origin_choice": 2, "cell": {"a": 4.578, "c": 10.896}, "sites": [["Sr", "2c", 0.25, 0.25, 0.2442], ["Rh", "2a", 0.75, 0.25, 0], ["Pd", "2c", 0.25, 0.25, 0.6356], ["Sb", "2b", 0.75, 0.25, 0.5], ["Sb", "2c", 0.25, 0.25, 0.8784]], "relaxed_in": "r²SCAN", "starting_structure": "a calculated one from the Open Quantum Materials Database"}, "values": {"log_moment_slope_with_log_volume": null, "hydrostatic_bulk_modulus_GPa": 89.6}, "ground_state": {"method": "r²SCAN", "program": "dft", "energy_above_hull_meV_per_atom": 32, "magnetic_order": "antiferromagnetic", "kind_of_order_is_decided_in_this_method": false}, "notes_on_the_results": {"notes": ["With 2% less and more volume (steps of 0.02 in ln V), and the shape and atoms relaxed, in the same magnetic order, the pressure changes by +1.87 and −1.71 GPa, which is a bulk modulus of 89.6 GPa. Each 1% of volume changes a by 0.41% and c by 0.18%.", "The integral of the spin density's size, which is 0.09 μB per atom, changes by −5.81% when squeezed and by +1.02% when stretched. Those make no single slope, as where the spin state changes. The squeezed side alone gives a d ln m/d ln V of 2.91 and the stretched side 0.51, and neither counts as a result.", "The remaining notes are on the crystal's structure and ground state.", "The crystal lies 32 meV per atom above another structure of this formula, one from OQMD in space group P4/nmm too but with its atoms arranged differently.", "The magnetic order is undecided, since the lowest states are too close to rank with confidence. Only some starts reach its moments, and DFT often gives such a metal moments that the real one lacks, so this one's may not be real."]}, "run_times": {"this_property": ["r²SCAN relaxation in a fixed cell, 7 runs (20 atoms, 256 k-points, spin-polarised): from 49 s (2 steps) to 4.4 min (4 steps) on 16 vCPUs, summing to 15 min."]}}